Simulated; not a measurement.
{"formula": "Au2InGeTe4", "space_group": "I-4", "property": "optical response and colour of a metal", "method": {"name": "r²SCAN+rVV10", "program": "dft", "known_error": "In our tests on 21 metals, its reflectance near 633 nm missed the measured one by 4 percentage points in the median, but by 19 to 28 in copper, TiN and AuAl₂, and in an earlier test by 38 in VN."}, "notes": ["The spectrum is that of independent particles, without local fields or spin–orbit coupling. The free electrons' damping isn't calculated, but taken as 0.1 eV. The transitions between bands are smeared by 0.1 eV, and their lifetimes, which would smooth peaks and dips, are left out.", "A reflectance is a flat surface's at normal incidence, and the colour is that of its mirror reflection in daylight. They and ε are means over polarisations. The film is free-standing and has that mean ε, and the sunlight is AM1.5G. The sphere is far smaller than the wavelength, and a value for a range is a mean over photon energy. The dip is the lowest clear local minimum from 390 to 750 nm, and its place is only rough.", "r²SCAN+rVV10 puts the filled d bands of Au too high, so any transitions from them begin too low, in a true metal by some tenths of an eV.", "The lowest plasmon is taken as the first energy at which ε₁ rises through zero with an ε₂ under 2, or under 5 if that zero is sharp. The strongest peak of energy loss can lie far higher. Over 8 eV ε₁ often grazes zero, so the plasmon can be many eV wide, and another zero could have counted. Its energy hasn't been tested against measurement."], "values": {"unscreened_plasma_energy_of_free_electrons_eV": 2.08, "least_unscreened_plasma_energy_over_polarisations_eV": 1.44, "polarisation_of_plasmon_and_onset": "across c", "lowest_plasmon_eV": 12.91, "interband_onset_eV": 0.53, "reflectance_percent": {"450 nm": 35, "550 nm": 36, "633 nm": 40, "650 nm": 40}, "permittivity_at_633_nm": {"ε1": 11, "ε2": 12}, "dip_in_reflectance": {"wavelength_nm": 450, "reflectance_percent": 35}, "interband_ε2": {"0.5 eV": 0.77, "0.75 eV": 4.4, "1 eV": 13, "1.25 eV": 7.0, "1.5 eV": 5.5, "2 eV": 12, "3 eV": 10, "5 eV": 7.7}, "colour_CIELAB": {"L*": 67, "a*": 3, "b*": 1, "C*": 3}, "sunlight_absorbed_by_an_opaque_piece_percent": 64, "daylight_through_a_10_nm_film_percent": 38, "width_of_hyperbolic_range_eV": 0.09, "absorption_of_a_small_sphere_in_water_um2_per_um3": {"400 to 700 nm": 12, "700 to 1350 nm": 4.4}, "mean_interband_ε2_from_800_to_2500_nm": 6.7}, "structure": {"cell": {"a": 6.385, "c": 12.653}, "sites": [["Au", "2a", 0, 0, 0], ["Au", "2c", 0, 0.5, 0.25], ["In", "2b", 0, 0, 0.5], ["Ge", "2d", 0, 0.5, 0.75], ["Te", "8g", 0.2401, 0.2463, 0.1273]], "relaxed_in": "r²SCAN+rVV10", "starting_structure": "a calculated one from the Alexandria database"}, "ground_state": {"method": "r²SCAN+rVV10", "program": "dft", "energy_above_hull_meV_per_atom": 133, "magnetic_order": "none"}, "notes_on_the_results": {"notes": ["The free electrons' plasma energy is 2.08 eV (2.3 across c and 1.4 along c). The plasmon is given for light polarised across c, where the crystal conducts best. That polarisation's ε₁ first rises through zero at 0.54 eV, but with an ε₂ of 4.6 that is too damped to count as a plasmon. With such a loss a zero counts only if its width is under a fifth of its energy, and this one's width is 0.12 eV, which depends on the assumed damping. The lowest zero that is sharp, or has little loss, is the plasmon at 12.91 eV.", "Up to 8 eV, the mean ε₂ of the transitions between bands has local peaks of 15 at 1.1 eV, 12 at 2.0 eV and 12 at 3.8 eV. For light polarised across c, the ε₂ of the transitions between bands first reaches 1 at 0.53 eV. A clear window, in which it stays under 1 just above the plasmon, is looked for only where the plasmon lies under 5 eV.", "Between 0.5 and 5 eV, a small sphere of it in water absorbs with its most prominent peak at 0.50 eV, where its cross-section for each volume is 7.4 μm² per μm³ and ε is −3.1 + 4.9i for the polarisation that absorbs most. By 5 eV that cross-section has risen further, to 56. The sphere's plasmon needs ε₁ near −3.5 and a small ε₂.", "From 0.38 eV to 0.47 eV the crystal is hyperbolic: ε₁ is negative for one polarisation and positive for another, and in both larger in size than ε₂. The loss matters least at 0.41 eV, where ε is −14 + 7.6i across c and 6.2 + 3.0i along c. Its lower end is set by the positive ε₁, and just beyond it ε is 3.3 + 3.9i along c. Its upper end is set by the negative ε₁, and just beyond it ε is −5.1 + 5.2i across c."]}, "run_times": {"this_property": ["r²SCAN+rVV10 single point with independent-particle optics (8 atoms, 245 k-points, 135 bands, k·p interpolation between the k-points): 1.8 min on 4 vCPUs (AMD EPYC)."]}}